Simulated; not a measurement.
{"material": "amorphous Zn₇₇Ge₁₃Si₁₀ oxide", "nominal_atomic_percent": {"Ge": 5.83, "O": 55.16, "Si": 4.48, "Zn": 34.53}, "how_its_cells_were_made": "The learned potential PET-MAD-S 1.6 cooled 6 melts of about 100 atoms (starting temperature 2400 to 2700 K) at 53 to 60 K/ps, with its pressure corrected to DFT's, to 45% of their starting temperature, and then to 300 K in a few ps. VASP, in r²SCAN+rVV10 without spin, then relaxed each glass's atoms and volume at 0 K. Springs kept the hot anions from pairing. So fast a quench leaves more disorder than a real glass has, and the composition may really crystallise or unmix.", "cell": "Number 5 of 6. One cell's values scatter about the glass's.", "atoms_in_the_cell": {"Ge": 6, "O": 54, "Si": 4, "Zn": 34}, "structure": {"method": "A learned potential's quench, last relaxed in r²SCAN+rVV10 by our DFT code.", "cubic_cell_side_angstrom": 10.586, "positions_angstrom": {"Ge": [[2.29, 6.08, 2.8], [9.89, 0.21, 2.51], [8.66, 5.07, 2.72], [10.48, 8.02, 9.44], [6.2, 7.73, 5.74], [5.05, 8.79, 0.73]], "O": [[4.52, 0.52, 3.09], [9.3, 0.76, 4.09], [8.67, 9.63, 2.01], [0.7, 6.48, 9.25], [8.05, 0.11, 6.94], [8.35, 4.75, 8.34], [6.48, 5.06, 10.23], [2.16, 2.02, 3.04], [2.89, 5.22, 6.65], [9.34, 2.47, 9.12], [4.5, 3.15, 1.1], [4.49, 8.53, 5.31], [1.76, 10.16, 5.58], [5.31, 4.4, 7.26], [9.2, 2.95, 6.45], [8.12, 10.29, 9.53], [8.93, 6.68, 3.55], [1.48, 2.91, 5.39], [1.21, 6.66, 1.56], [3.88, 7.91, 10.18], [3.19, 2.98, 8.14], [2.59, 0.89, 0.51], [9.28, 4.82, 1.05], [0.82, 9.91, 2.69], [5.46, 6.25, 4.92], [10.23, 1.5, 1.38], [1.69, 4.58, 3.47], [0.37, 4.16, 7.87], [3.8, 5.8, 1.97], [6.92, 5.0, 2.62], [3.48, 10.29, 8.23], [3.57, 8.95, 1.89], [7.89, 6.96, 6.01], [5.89, 8.08, 7.49], [6.4, 8.05, 10.31], [6.63, 2.69, 5.07], [9.39, 3.9, 3.75], [3.98, 3.48, 4.42], [1.51, 3.77, 0.07], [2.26, 7.24, 4.1], [3.77, 5.31, 9.2], [4.84, 0.98, 6.19], [6.95, 9.0, 4.66], [5.93, 8.07, 2.29], [7.35, 2.25, 1.0], [0.96, 9.13, 10.27], [10.43, 6.01, 5.81], [6.21, 1.98, 8.58], [2.33, 7.75, 7.21], [9.12, 7.46, 10.4], [0.84, 1.01, 8.15], [9.95, 8.49, 5.12], [9.98, 8.85, 7.99], [5.46, 10.46, 0.37]], "Si": [[2.43, 3.23, 4.07], [3.78, 4.47, 7.79], [9.42, 3.6, 7.93], [9.29, 6.99, 5.22]], "Zn": [[1.13, 8.8, 4.19], [0.48, 5.39, 0.26], [9.07, 2.75, 0.46], [1.21, 5.96, 7.44], [3.83, 8.38, 8.3], [8.45, 2.44, 4.59], [8.02, 8.98, 0.33], [2.62, 0.12, 2.43], [6.71, 1.5, 6.69], [3.39, 4.41, 0.31], [1.38, 2.83, 8.89], [5.0, 1.77, 4.39], [6.58, 3.87, 8.66], [7.75, 8.29, 3.02], [10.56, 4.13, 5.4], [2.02, 0.03, 9.49], [6.26, 3.79, 1.19], [5.43, 6.24, 2.91], [8.23, 5.81, 10.02], [2.21, 8.14, 0.76], [7.21, 9.3, 8.16], [4.92, 9.3, 3.56], [3.35, 6.89, 5.69], [9.47, 0.54, 8.36], [4.47, 1.3, 1.16], [0.92, 9.01, 6.89], [6.88, 1.06, 10.19], [3.65, 10.08, 6.18], [5.6, 4.33, 5.33], [1.29, 1.3, 6.3], [5.28, 6.47, 9.76], [1.45, 2.28, 1.27], [8.6, 9.96, 5.29], [4.38, 1.43, 8.1]]}}, "density": {"method": "The volume that VASP's r²SCAN+rVV10 gave after the learned potential's quench.", "known_error": "It was 4% from the measured density (root mean square) in 45 oxide glasses and dense films.", "g_per_cm3": 5.09}, "thermal_conductivity": {"method": "Calculated by the harmonic theory of Allen and Feldman, in r²SCAN+rVV10 without spin, by our plane-wave PAW DFT code. That relaxed the cell's atoms again at its volume, to 0.003 eV/Å, and found its force constants by perturbation theory, at 500 eV and Γ. They were interpolated to 4×4×4 wavevectors, with the long-ranged forces of the Born charges. A mode's diffusivity sums its couplings to the others by the heat flux, and we gave that sum's delta function a Gaussian's standard deviation of 1 meV, which is four spacings of the lower half of the modes. The modes have Bose–Einstein statistics, and the structure is frozen at every temperature. Anharmonicity, the long free paths of sound waves, any electrons' heat and a film's interfaces are left out.", "known_error": "It usually reads low, and it failed its check on films. For about 55 bulk oxide glasses at room temperature, it gave a median 0.8 of the measured value, and 0.65 to 1.1 for eight in ten. About a quarter of those were measured as diffusivities, which we multiplied by our own heat capacities. For 19 oxide and nitride films the median was 0.8 too, but that range was 0.5 to 1.6, and it predicted the changes between one laboratory's films no better than assuming none. In–Zn and In–Ga–Zn oxides read 0.45 to 0.75, and no oxide of Hf or Zr could be checked. Other temperatures are nearly unchecked, and the cold values can be much lower still, as Si₃N₄'s was at 100 K.", "at_300_k_w_per_m_k": 0.669, "along_x_y_and_z_at_300_k_w_per_m_k": [0.647, 0.724, 0.637], "by_temperature_w_per_m_k": {"100 K": 0.416, "150 K": 0.523, "200 K": 0.591, "250 K": 0.637, "300 K": 0.669, "400 K": 0.709, "500 K": 0.73, "600 K": 0.744}}, "dielectric_response": {"method": "Perturbation theory in r²SCAN+rVV10 by our DFT code, on a shifted 2×2×2 mesh, with the ions' part from the harmonic modes at Γ. One soft mode can dominate that part in a cell.", "known_error": "These weren't themselves checked against measurements. In 356 oxide cells both constants were a median 2% above those of a method in VASP, whose static constant erred by about 25% against measured oxides. That one was 1.6 to 1.8 times too high for five of nine films with much La or Zr, and only 0.4 to 0.6 of the four highest measured constants, those of Nb₂O₅, SrTa₂O₆, LaLuO₃ and a bismuth borate.", "electronic_dielectric_constant": 3.69, "static_dielectric_constant": 10.8, "mean_born_charges_e": {"Ge": 3.36, "O": -1.93, "Si": 3.19, "Zn": 2.1}}, "run_times": ["r²SCAN+rVV10 relaxation, perturbation theory with a field and Allen–Feldman sums in our DFT code (98 atoms): 526 s on 16 vCPUs (AMD EPYC)."]}